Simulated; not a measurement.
{"formula": "InAlN2", "space_group": "Pna2_1", "property": "phonon spectrum", "method": {"name": "harmonic phonons by finite displacements in r²SCAN", "program": "The DFT code for the forces and phonopy 4.13 for the interpolation, with our own scripts for the force constants and sums", "known_error": "In our tests of r²SCAN on insulators without moments, the highest optical frequency at Γ, without any longitudinal shift, was typically 1.3% from the measured one (91 crystals) and the entropy at 298 K 1.2% (62), with nine in ten within about 6 and 4%, but one soft polar mode was 30% too low."}, "notes": ["The force constants are from frozen waves at 8 distinct wavevectors, on a superlattice that is at least 10 Å across.", "The LO–TO splitting is from Born charges and ε∞ found by perturbation theory with r²SCAN.", "The optical frequencies at Γ are without the shift of the longitudinal modes.", "The sums over the modes are given whether or not the crystal survives to each temperature, and leave out anharmonicity and thermal expansion.", "An instability between the calculated wavevectors could be missed, as could a weak one to a uniform strain.", "The Debye temperature is that of a Debye spectrum with the same mean frequency, and can lie far from the usual one, which rests on the sound waves.", "The dispersion's lines are in the reciprocal axes of the conventional cell, and run from Γ up to the wave that doubles the primitive cell. A point with * is interpolated, which is least sure for the lowest branches, and can make a real mode imaginary. At ζ = 0 the longitudinal modes have their shift for that direction.", "Wavevectors q are in the reciprocal axes of the conventional cell.", "The remaining notes are on the crystal's structure and ground state.", "The gap in r²SCAN is typically 20 to 30% too narrow, by our tests."], "values": {"has_imaginary_modes": false, "highest_frequency_cm-1": 801, "optical_frequencies_at_gamma_cm-1": [110, 117, 117, 127, 151, 154, 161, 168, 181, 256, 260, 276, 289, 293, 343, 346, 401, 415, 421, 430, 436, 487, 510, 510, 518, 523, 547, 555, 575, 579, 582, 583, 592, 610, 624, 642, 656, 678, 687, 695, 695, 710, 713, 722, 736], "highest_longitudinal_frequency_at_gamma_cm-1": 801, "frequencies_at_zone_boundary_cm-1": {"q = (1/2, 0, 0)": [85, 85, 96, 96, 120, 120, 145, 145, 154, 154, 161, 161, 276, 276, 286, 286, 303, 303, 381, 381, 410, 410, 418, 418, 496, 496, 521, 521, 532, 532, 560, 560, 584, 584, 602, 602, 634, 634, 645, 645, 689, 689, 709, 709, 715, 715, 764, 764], "q = (0, 1/2, 0)": [88, 88, 92, 92, 143, 143, 154, 154, 159, 159, 166, 166, 272, 272, 279, 279, 288, 288, 388, 388, 412, 412, 420, 420, 499, 499, 523, 523, 538, 538, 581, 581, 587, 587, 592, 592, 618, 618, 671, 671, 681, 681, 704, 704, 714, 714, 769, 769], "q = (0, 0, 1/2)": [90, 90, 90, 90, 119, 119, 123, 123, 161, 161, 165, 165, 261, 261, 283, 283, 302, 302, 381, 381, 413, 413, 436, 436, 506, 506, 514, 514, 537, 537, 565, 565, 585, 585, 606, 606, 633, 633, 663, 663, 681, 681, 687, 687, 725, 725, 762, 762], "q = (0, 1/2, 1/2)": [102, 102, 117, 117, 120, 120, 148, 148, 156, 156, 172, 172, 266, 266, 277, 277, 326, 326, 349, 349, 419, 419, 432, 432, 489, 489, 523, 523, 536, 536, 577, 577, 587, 587, 615, 615, 620, 620, 666, 666, 682, 682, 700, 700, 734, 734, 755, 755], "q = (1/2, 0, 1/2)": [107, 107, 107, 107, 133, 133, 133, 133, 152, 152, 152, 152, 274, 274, 274, 274, 346, 346, 346, 346, 415, 415, 415, 415, 506, 506, 506, 506, 553, 553, 553, 553, 602, 602, 602, 602, 645, 645, 645, 645, 686, 686, 686, 686, 748, 748, 748, 748], "q = (1/2, 1/2, 0)": [109, 109, 114, 114, 119, 119, 144, 144, 167, 167, 169, 169, 281, 281, 282, 282, 327, 327, 347, 347, 408, 408, 408, 408, 508, 508, 523, 523, 537, 537, 556, 556, 592, 592, 607, 607, 610, 610, 663, 663, 693, 693, 706, 706, 736, 736, 747, 747], "q = (1/2, 1/2, 1/2)": [110, 110, 114, 114, 135, 135, 140, 140, 162, 162, 167, 167, 276, 276, 283, 283, 348, 348, 350, 350, 405, 405, 405, 405, 497, 497, 517, 517, 537, 537, 563, 563, 598, 598, 601, 601, 654, 654, 665, 665, 683, 683, 696, 696, 736, 736, 749, 749]}, "dispersion_cm-1": {"(ζ, 0, 0)": {"ζ = 0": [0, 0, 0, 110, 117, 117, 127, 151, 155, 161, 168, 181, 260, 267, 276, 289, 293, 343, 346, 401, 415, 421, 430, 436, 487, 510, 511, 518, 523, 555, 569, 575, 579, 583, 592, 610, 624, 634, 642, 656, 678, 695, 695, 710, 713, 719, 722, 801], "ζ = 1/4*": [53, 55, 98, 105, 118, 124, 125, 149, 149, 156, 164, 168, 259, 266, 284, 286, 297, 339, 358, 395, 414, 420, 421, 424, 488, 505, 513, 523, 524, 551, 564, 564, 583, 584, 593, 607, 626, 635, 648, 648, 683, 691, 703, 712, 717, 717, 731, 792], "ζ = 1/2": [85, 85, 96, 96, 120, 120, 145, 145, 154, 154, 161, 161, 276, 276, 286, 286, 303, 303, 381, 381, 410, 410, 418, 418, 496, 496, 521, 521, 532, 532, 560, 560, 584, 584, 602, 602, 634, 634, 645, 645, 689, 689, 709, 709, 715, 715, 764, 764]}, "(0, ζ, 0)": {"ζ = 0": [0, 0, 0, 110, 117, 117, 127, 151, 155, 161, 168, 181, 256, 260, 276, 289, 304, 343, 346, 404, 415, 421, 430, 436, 487, 510, 510, 518, 530, 547, 555, 579, 582, 583, 587, 592, 620, 642, 656, 672, 678, 687, 695, 705, 713, 722, 736, 788], "ζ = 1/4*": [48, 50, 87, 112, 114, 135, 141, 153, 153, 160, 166, 174, 263, 265, 278, 287, 295, 310, 370, 403, 408, 418, 426, 429, 490, 510, 514, 522, 536, 538, 568, 580, 581, 587, 588, 594, 618, 629, 665, 672, 680, 684, 699, 705, 713, 718, 749, 783], "ζ = 1/2": [88, 88, 92, 92, 143, 143, 154, 154, 159, 159, 166, 166, 272, 272, 279, 279, 288, 288, 388, 388, 412, 412, 420, 420, 499, 499, 523, 523, 538, 538, 581, 581, 587, 587, 592, 592, 618, 618, 671, 671, 681, 681, 704, 704, 714, 714, 769, 769]}, "(0, 0, ζ)": {"ζ = 0": [0, 0, 0, 110, 117, 117, 127, 151, 155, 161, 168, 181, 256, 271, 283, 289, 293, 343, 346, 401, 415, 421, 430, 436, 487, 510, 515, 523, 536, 547, 555, 575, 582, 583, 590, 610, 624, 642, 653, 656, 678, 687, 695, 695, 710, 722, 736, 796], "ζ = 1/4*": [55, 57, 101, 105, 112, 119, 126, 145, 147, 150, 165, 172, 256, 261, 285, 287, 288, 345, 358, 396, 409, 418, 433, 437, 492, 510, 518, 520, 534, 543, 559, 570, 582, 589, 591, 611, 629, 638, 657, 663, 680, 686, 689, 690, 718, 725, 740, 787], "ζ = 1/2": [90, 90, 90, 90, 119, 119, 123, 123, 161, 161, 165, 165, 261, 261, 283, 283, 302, 302, 381, 381, 413, 413, 436, 436, 506, 506, 514, 514, 537, 537, 565, 565, 585, 585, 606, 606, 633, 633, 663, 663, 681, 681, 687, 687, 725, 725, 762, 762]}}, "density_of_states": {"bin_width_cm-1": 40, "percent_of_modes": [0, 1, 8, 11, 5, 0, 6, 5, 3, 3, 8, 0, 7, 7, 8, 7, 5, 9, 6, 2]}, "mean_frequency_cm-1": 430, "mean_frequency_by_element_cm-1": {"In": 164, "Al": 425, "N": 566}, "debye_temperature_of_the_mean_frequency_K": 825, "widest_gap_cm-1": 72, "branch_groups": [{"branches": 12, "range_cm-1": [0, 181], "kinetic_energy_percent": {"In": 87}}, {"branches": 12, "range_cm-1": [253, 437], "kinetic_energy_percent": {"Al": 64, "N": 27}}, {"branches": 16, "range_cm-1": [487, 672], "kinetic_energy_percent": {"N": 84, "Al": 14}}, {"branches": 8, "range_cm-1": [678, 801], "kinetic_energy_percent": {"N": 81, "Al": 18}}], "zero_point_energy_meV_per_atom": 80.0, "vibrational_free_energy_meV_per_atom": {"50 K": 80, "100 K": 79, "200 K": 72, "298 K": 58, "600 K": -15, "1000 K": -167}, "vibrational_entropy_J_per_K_mol_atoms": {"50 K": 0.9, "100 K": 3.7, "200 K": 10.0, "298 K": 16.0, "600 K": 30.1, "1000 K": 42.0}, "isochoric_heat_capacity_J_per_K_mol_atoms": {"50 K": 2.3, "100 K": 6.1, "200 K": 12.6, "298 K": 17.2, "600 K": 22.4, "1000 K": 24.0}, "isochoric_specific_heat_at_298_K_J_per_g_K": 0.405, "mean_on_site_force_constant_N_per_m": {"In": 247, "Al": 331, "N": 282}, "rms_displacement_along_one_axis_at_298_K_Å": {"In": 0.065, "Al": 0.06, "N": 0.066}, "rms_displacement_along_one_axis_at_0_K_Å": {"In": 0.033, "Al": 0.042, "N": 0.05}, "rms_displacement_by_axis_at_298_K_Å": {"In": {"a": 0.064, "b": 0.064, "c": 0.066}, "Al": {"a": 0.06, "b": 0.059, "c": 0.061}, "N": {"a": 0.066, "b": 0.066, "c": 0.067}}}, "structure": {"cell": {"a": 5.714, "b": 6.646, "c": 5.359}, "sites": [["In", "4a", 0.0908, 0.1235, 0], ["Al", "4a", 0.0761, 0.6256, 0.0028], ["N", "4a", 0.0596, 0.6032, 0.3545], ["N", "4a", 0.1042, 0.147, 0.4061]], "relaxed_in": "r²SCAN", "starting_structure": "a calculated one from the Materials Project"}, "ground_state": {"method": "r²SCAN", "program": "dft", "energy_above_hull_meV_per_atom": 14, "magnetic_order": "none"}, "notes_on_the_results": {"notes": ["The zone's boundary is listed only where a wave doubles the cell. The softest mode there has 83% of its kinetic energy on In and 11% on N, and moves the atoms mostly along b. In moves furthest."]}, "run_times": {"this_property": ["r²SCAN single point (16 atoms, 128 k-points): 18 s on 4 vCPUs (AMD EPYC).", "r²SCAN single point, 108 runs: from 5 s (16 atoms, 128 k-points) to 23 s (32 atoms, 64 k-points) on 16 vCPUs (AMD EPYC), summing to 27 min.", "r²SCAN DFPT permittivity and Born charges with their ground state (16 atoms, 72 k-points, further k-points of its own for the field's response): 30 s on 16 vCPUs (AMD EPYC).", "phonopy, phonon spectrum and thermal properties from given force constants (16 atoms): 3 s on 4 vCPUs (AMD EPYC).", "phonopy, phonon density of states from given force constants (16 atoms): 3 s on 4 vCPUs (AMD EPYC).", "phonopy, phonon dispersion from given force constants (16 atoms): 2 s on 4 vCPUs (AMD EPYC).", "Together these used 7.4 vCPU-hours."]}}